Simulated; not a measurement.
{"formula": "GdAl", "space_group": "Pm-3m", "property": "magnetic moments under pressure", "method": {"name": "r²SCAN, from cells of slightly less and more volume with the shape and atoms relaxed, at 0 K", "program": "dft", "known_error": "In our tests of r²SCAN on three strongly magnetic metals, the net moment's fall with pressure was within 12% of the measured one in two of them, but three times too small in YFe₂, and in 29 crystals whose d ln m/d ln V was 1 or more, another meta-GGA found no magnetic order in half, and typically differed by a factor of two in the rest."}, "notes": ["The remaining notes are on the crystal's structure and ground state.", "A real form can lie above another if it is made at high pressure or temperature. DFT can also misrank two forms, as r²SCAN puts rutile above anatase, and hcp Co above bcc.", "r²SCAN can choose the wrong magnetic order in a metal."], "caution": "The crystal's structure or ground state is in some doubt; see the notes after the results.", "values": {"log_moment_slope_with_log_volume": 0.08, "hydrostatic_bulk_modulus_GPa": 62.7}, "structure": {"cell": {"a": 3.634}, "sites": [["Gd", "1a", 0, 0, 0], ["Al", "1b", 0.5, 0.5, 0.5]], "relaxed_in": "r²SCAN", "starting_structure": "a calculated one from the Materials Project"}, "ground_state": {"method": "r²SCAN", "program": "dft", "energy_above_hull_meV_per_atom": 71, "magnetic_order": "antiferromagnetic"}, "notes_on_the_results": {"notes": ["With 2% less and more volume (steps of 0.02 in ln V), and the shape and atoms relaxed, in the same magnetic order, the pressure changes by +1.30 and −1.21 GPa, which is a bulk modulus of 62.7 GPa.", "The integral of the spin density's size, which is 3.85 μB per atom, changes by −0.15% when squeezed and by +0.15% when stretched, so d ln m/d ln V is 0.08.", "The remaining notes are on the crystal's structure and ground state.", "Another structure of this formula, in space group Cmcm, lies 49 meV per atom below the crystal.", "In its magnetic order, a distortion strains the crystal by up to 1.6%, which is averaged out in the structure that is given."]}, "run_times": {"this_property": ["r²SCAN relaxation in a fixed cell, 5 runs (4 atoms, 2,250 k-points, spin-polarised, 1 step): 12 to 16 s each on 16 vCPUs, summing to 68 s."]}}